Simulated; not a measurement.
{"formula": "LaPd3", "space_group": "Pm-3m", "property": "phonon-limited electrical resistivity", "method": {"name": "Harmonic phonons and their coupling to the electrons by linear response in r²SCAN, without spin–orbit coupling, and then the Boltzmann equation, whose result our own script scales to the converged plasma energy", "program": "dft", "known_error": "In our tests it gave 0.35 to 1.6 times the measured resistivities of 37 compounds, and typically 0.85 times."}, "notes": ["The mesh of phonons stands for a supercell 13 Å wide. The electrons' smearing of 0.4 eV, with which the phonons were calculated, can hide a weak charge-density wave. For the sums over the Fermi surface, the phonons and their coupling were interpolated onto a much denser mesh.", "The wire is a square one along an edge of the cubic cell, whose walls scatter every electron diffusely. Wires in other directions may differ: in our two tests on cubic metals, they gave up to 7% more in NiAl, and about twice as much in ReO₃.", "In our tests on 20 superconductors, λ in r²SCAN was typically 1.5 times the value inferred from experiment."], "caution": "Some of these results are doubtful; see the notes after them.", "values": {"resistivity_300K_microohm_cm": 7.9, "resistivity_rise_300K_percent_per_K": 0.35, "resistivity_77K_microohm_cm": 1.6, "resistivity_of_8nm_wire_along_best_of_three_axes_300K_microohm_cm": 18, "current_weighted_mean_free_path_300K_nm": 25, "drude_lifetime_300K_fs": 29, "electronic_thermal_conductivity_by_wiedemann_franz_300K_W_per_m_K": 93, "plasma_energy_eV": 4.6, "root_mean_square_fermi_speed_1e6_m_per_s": 0.81, "states_of_both_spins_at_fermi_level_per_eV_per_atom": 0.23, "electron_phonon_coupling_lambda": 0.13, "transport_electron_phonon_coupling": 0.15, "phonon_energy_below_which_half_of_the_transport_coupling_lies_meV": 11, "phonon_energy_below_which_half_of_the_resistivity_at_77K_lies_meV": 11}, "structure": {"cell": {"a": 4.201}, "sites": [["La", "1a", 0, 0, 0], ["Pd", "3c", 0, 0.5, 0.5]], "relaxed_in": "r²SCAN", "starting_structure": "a measured one from the Crystallography Open Database"}, "ground_state": {"method": "r²SCAN", "program": "dft", "energy_above_hull_meV_per_atom": 0, "magnetic_order": "none"}, "notes_on_the_results": {"notes": ["In μΩ cm, the resistivity is 1207 times the transport coupling, λ_tr, over the square of the plasma energy in eV, times 0.98 for how fully 300 K excites the phonons, and times 0.97 for the rest: the current favours the states that scatter least, and the bands change within kT of the Fermi level. The rise with temperature and the value at 77 K are by Ziman's formula, which at 77 K lay 10 to 80% above the full Boltzmann equation in our tests.", "The mean free path isn't scaled to the converged plasma energy, and its convergence with the mesh for the Fermi surface wasn't checked. With an eighth of the points on the mesh for the Fermi surface, the resistivity comes out within 1%, and the wire's differs by under 1%. The full mesh's density of states is within 3% of the converged one. The phonons' own mesh wasn't refined. The phonons were calculated directly at none of the wavevectors that would double the primitive cell, so an instability there could be missed.", "The remaining notes are on the crystal's structure and ground state.", "Learned potentials relaxed some other structures of this formula and put them higher, and DFT didn't calculate them, so one may still be lower."]}, "run_times": {"this_property": ["r²SCAN single point (4 atoms, 128 k-points): 3 s on 4 vCPUs (AMD EPYC 9R45).", "r²SCAN relaxation, 2 runs (4 atoms): 6 s (500 k-points, 3 steps) and 11 s (2,916 k-points, 2 steps) on 4 vCPUs (Intel Xeon).", "r²SCAN DFPT electron–phonon coupling with its ground state, Boltzmann resistivity and Eliashberg equations (4 atoms, 9×9×9 k-mesh, 3×3×3 q-mesh, 24×24×24 fine k- and q-mesh): 5.7 min on 16 vCPUs (Intel Xeon).", "Together these used 92 vCPU-minutes."]}}